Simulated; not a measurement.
{"formula": "Y2Co3Al14", "space_group": "P6_3/mmc", "property": "relaxed structure and formation energy", "method": {"name": "r²SCAN", "program": "dft", "known_error": "On alloys and other crystals with few anions or none in our tests, it missed measured formation enthalpies by 0.05 eV per atom and volumes by 1.5% on average. Its competing phases and elements may have used any of our builds. Put on one zero, their energies agreed within 0.13 meV per atom in nine of ten, but about one magnetic run in fifty ended in another state."}, "notes": ["A learned potential took the relaxation's first steps, and DFT finished it. No distortion of lower symmetry was looked for, except any that an order of spins or orbitals brings, so the crystal may be unstable against one.", "The hull is built from a list of measured and predicted phases of these elements, in the same method. Most of those were relaxed by a learned potential and then loosely by DFT, which in a few left the potential's cell as it was.", "In our tests the cohesive energies of 22 transition metals missed by 0.4 eV per atom on average, and a compound carries its elements' errors in proportion.", "The states at the Fermi level are averaged over about 0.1 eV.", "A label such as Y1 counts that element's sites, in the structure's order.", "The formation energy is relative to hcp Y (ferromagnetic in r²SCAN, unlike the real metal; the moments lower that metal by about 40 meV per Y atom), ferromagnetic fcc Co (lower in r²SCAN than its usual form) and fcc Al.", "Our list of phases has no other structure of this formula, so none was compared.", "r²SCAN puts the magnetic metals Cr, Fe and Co too low in energy beside many of their compounds, so one that has been made can seem unstable, most of all where that element is among its competing phases. In our tests, the formation energies of CoSb, Co₂P, Zr₂Co, HfCo₂, FeGe, FeSi and Cr₃Si lay about 0.1 to 0.2 eV per atom above measured ones, but those of Pt's alloys with Cr or Fe (CrPt₃, FePt, FePt₃ and Fe₃Pt) lay about as far below."], "values": {"formation_energy_eV_per_atom": -0.439, "energy_above_hull_meV_per_atom": 0, "cohesive_energy_eV_per_atom": 4.27, "band_gap_eV": 0.0, "states_at_fermi_level_per_eV_per_atom": 0.36, "unenhanced_sommerfeld_coefficient_mJ_per_K2_per_mol_of_atoms": 0.84, "density_g_per_cm3": 4.12, "volume_Å3_per_atom": 15.53, "magnetic_order": "none", "dimensions_of_bonding": 3, "is_polar": false, "nearest_neighbours_Å": {"Co–Al": 2.52, "Al–Al": 2.54, "Y–Al": 3.02}, "neighbours": {"Y1": "18 Al (6 at 3.16, 6 at 3.30 and 6 at 3.54 Å)", "Y2": "14 Al (2 at 3.02, 6 at 3.09 and 6 at 3.18 Å) and 6 Co at 3.36 Å", "Co": "10 Al (4 at 2.52, 4 at 2.54 and 2 at 2.69 Å) and 2 Y at 3.36 Å [icosahedron]", "Al1": "10 Al (1 at 2.67, 3 at 2.68 and 6 at 2.94 Å), 3 Co at 2.69 Å and 1 Y at 3.02 Å", "Al2": "2 Co at 2.54 Å, 8 Al at 2.54 to 2.94 Å and 2 Y at 3.09 and 3.16 Å", "Al3": "2 Co at 2.52 Å, 7 Al at 2.66 to 2.73 Å and 3 Y (1 at 3.18, 1 at 3.30 and 1 at 3.54 Å)"}, "lowest_mixture_of_other_formulas": [{"formula": "YAl3", "space_group": "P6_3/mmc", "share_of_atoms": 0.421, "formation_energy_eV_per_atom": -0.468, "structure_is_from": "the Materials Project"}, {"formula": "Co2Al5", "space_group": "P6_3/mmc", "share_of_atoms": 0.368, "formation_energy_eV_per_atom": -0.408, "structure_is_from": "the Materials Project"}, {"formula": "CoAl3", "space_group": "P6_3/mmc", "share_of_atoms": 0.21, "formation_energy_eV_per_atom": -0.366, "structure_is_by_analogy": true}], "energy_above_that_mixture_meV_per_atom": -14}, "structure": {"cell": {"a": 8.847, "c": 8.708}, "sites": [["Y", "2b", 0, 0, 0.25], ["Y", "2c", "1/3", "2/3", 0.25], ["Co", "6g", 0.5, 0, 0], ["Al", "4f", "1/3", "2/3", 0.5967], ["Al", "12j", 0.3736, 0.0347, 0.25], ["Al", "12k", 0.1716, 0.3432, 0.0214]], "relaxed_in": "r²SCAN", "before_relaxation": {"source": "a calculated one from the Alexandria database", "space_group": "P6_3/mmc", "cell": {"a": 8.882, "c": 8.818}, "sites": [["Y", "2b", 0, 0, 0.25], ["Y", "2c", "1/3", "2/3", 0.25], ["Co", "6g", 0.5, 0, 0], ["Al", "4f", "1/3", "2/3", 0.5964], ["Al", "12j", 0.3719, 0.0335, 0.25], ["Al", "12k", 0.1714, 0.3428, 0.0221]]}}, "notes_on_the_results": {"notes": ["No lower state came from starting with parallel or opposed spins."]}, "run_times": {"relaxation_and_ground_state": ["The learned potential PET-OMat, first guess at the structure, which DFT may not use (38 atoms): 8 s on 4 vCPUs (AMD EPYC).", "r²SCAN single point, 2 runs (38 atoms): 14 s (4×4×4 k-mesh, light settings) and 37 s (3×3×3 k-mesh, spin-polarised) on 4 vCPUs.", "r²SCAN single point, 9 runs: from 12 s (38 atoms, 4×4×4 k-mesh, spin-polarised, light settings) to 62 s (76 atoms, 32 k-points, spin-polarised, light settings) on 16 vCPUs (AMD EPYC), summing to 3.8 min.", "r²SCAN relaxation (38 atoms, 5×5×5 k-mesh, 5 steps): 17 s on 16 vCPUs (AMD EPYC).", "r²SCAN single point with band energies (38 atoms, 5×5×5 k-mesh, bands at 58 k-points): 19 s on 16 vCPUs (AMD EPYC).", "Together these used 74 vCPU-minutes."]}}